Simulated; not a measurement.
{"formula": "Pt2SnO6", "space_group": "C2/m", "property": "band gap under pressure", "method": {"name": "r²SCAN+rVV10, from cells of slightly less and more volume with the shape and atoms relaxed, at 0 K", "program": "dft", "known_error": "In our tests of r²SCAN on nine mostly stiff crystals without moments, the gap's dE/d ln V was on average 1.0 eV from the measured one and its dE/dP 7 meV per GPa, though a soft crystal's error per GPa can be many times that."}, "notes": ["Its molecules, chains or layers are only weakly bound to one another, so the modulus, and any slope per GPa, is rough.", "The slopes leave out spin–orbit coupling, which can change them.", "The remaining notes are on the crystal's structure and ground state.", "In our tests on compounds of Rh, Ir, Pd, Pt or Au with oxygen or a halogen, the gap in r²SCAN+rVV10 was typically 30 to 50% narrower than HSE06's, which may itself be too wide."], "caution": "Some of these results are doubtful; see the notes after them.", "structure": {"cell": {"a": 12.331, "b": 3.149, "c": 5.572, "beta": 92}, "sites": [["Pt", "4i", 0.3331, 0, 0.6625], ["Sn", "2a", 0, 0, 0], ["O", "4i", 0.1658, 0, 0.1089], ["O", "4i", 0.1727, 0, 0.57], ["O", "4i", 0.4928, 0, 0.7556]], "relaxed_in": "r²SCAN+rVV10", "starting_structure": "a calculated one from the Alexandria database"}, "values": {"gap_slope_with_pressure_meV_per_GPa": 8.0, "gap_slope_with_log_volume_eV": -0.46, "least_direct_gap_slope_with_log_volume_eV": 0.73, "hydrostatic_bulk_modulus_GPa": 57.0}, "ground_state": {"method": "r²SCAN+rVV10", "program": "dft", "energy_above_hull_meV_per_atom": 116, "band_gap_eV": 1.91, "band_gap_with_spin_orbit_eV": 1.92, "magnetic_order": "none"}, "notes_on_the_results": {"notes": ["With 2% less and more volume (steps of 0.02 in ln V), and the shape and atoms relaxed, the pressure changes by +1.29 and −0.99 GPa, which is a bulk modulus of 57.0 GPa. Each 1% of volume changes a by 0.44%, b by 0.04% and c by 0.55%, and the angles too.", "The r²SCAN+rVV10 gap changes by +10 meV when squeezed and by −8 meV when stretched, so dE/d ln V is −0.46 eV and dE/dP is 8.0 meV per GPa.", "The least direct gap changes by −15 meV when squeezed and by +14 meV when stretched, so its dE/d ln V is 0.73 eV and its dE/dP is −12.8 meV per GPa.", "A slope of under 1 eV in the volume is within the method's error, so even its sign is unsure."]}, "run_times": {"this_property": ["r²SCAN+rVV10 relaxation in a fixed cell, 7 runs (9 atoms, 360 k-points): from 8 s (1 step) to 20 s (5 steps) on 16 vCPUs (AMD EPYC), summing to 88 s.", "r²SCAN+rVV10 single point with band energies, 3 runs (9 atoms, 80 k-points, bands at 80 k-points): 10 to 11 s each on 4 vCPUs (AMD EPYC), summing to 32 s.", "Together these used 26 vCPU-minutes."]}}